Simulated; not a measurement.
{"formula": "Na4Mn3NbS8", "space_group": "R-3m", "property": "magnetic ground state among collinear orders", "method": {"name": "r²SCAN", "program": "dft", "known_error": "On metals of V to Ni other than oxides and halides in our tests, it told rightly whether a magnet has a net moment or is an antiferromagnet in 82 of 96, made strong magnets' net moments 14% too large on average, and gave moments to 13 of 22 that have no magnetic order. Its competing phases and elements may have used any of our builds. Put on one zero, their energies agreed within 0.13 meV per atom in nine of ten, but about one magnetic run in fifty ended in another state."}, "notes": ["The moments are spins alone, and a site's is that within a sphere whose radius is about 0.4 of its atom's shortest bond.", "A label such as S1 counts that element's sites, in the structure's order.", "The polarisation is averaged over about 0.1 eV.", "Without a U, r²SCAN can turn an insulating sulfide or selenide with moments into a metal, as r²SCAN did GaV₄S₈ in our tests, though most such metals had no gap in HSE06 either.", "r²SCAN can give a metal moments that are too large, or that the real one lacks, and can choose the wrong order."], "caution": "Some of these results are doubtful; see the notes after them.", "values": {"magnetic_order": "ferromagnetic", "kind_of_order_is_decided_in_this_method": false, "net_moment_μB_per_formula_unit": 14.0, "magnetisation_T": 0.53, "site_moments_μB": {"Mn": 4.11, "Nb": 0.4, "S1": -0.06}, "spin_polarisation_at_fermi_level_percent": 100, "whole_band_gap_of_the_insulating_spin_eV": 1.51, "list_of_orders": [{"order": "parallel spins", "energy_meV_per_magnetic_atom": 0}, {"order": "spins opposed in 2/3 of the Mn–Mn pairs at 3.69 Å, 2/3 at 6.39 Å and 2/3 at 6.83 Å (0.1 μB on Nb)", "energy_meV_per_magnetic_atom": 2.4}, {"order": "spins opposed in 2/3 of the Mn–Mn pairs at 3.69 Å, 2/3 at 6.39 Å and 1/3 at 6.83 Å (0.1 μB on Nb)", "energy_meV_per_magnetic_atom": 3.6}, {"order": "spins opposed in none of the Mn–Mn pairs at 3.69 Å, none at 6.39 Å and all at 6.83 Å", "energy_meV_per_magnetic_atom": 6.1}]}, "structure": {"cell": {"a": 7.377, "c": 19.46}, "sites": [["Na", "3a", 0, 0, 0], ["Na", "9e", 0.5, 0, 0], ["Mn", "9d", 0.5, 0, 0.5], ["Nb", "3b", 0, 0, 0.5], ["S", "6c", 0, 0, 0.2316], ["S", "18h", 0.1613, 0.8387, 0.5716]], "relaxed_in": "r²SCAN", "starting_structure": "a calculated one from the Alexandria database"}, "ground_state": {"method": "r²SCAN", "program": "dft", "energy_above_hull_meV_per_atom": 29}, "notes_on_the_results": {"notes": ["By their coarse meshes of k-points, the list's energies can be several meV off.", "The magnetic order is undecided, since the lowest states are too close to rank with confidence. One of them has a net moment of 4.6 μB per formula unit, and the values are for another.", "This is the lowest state found from 16 collinear starts. The list's distances and energies, per Mn or Nb atom, are from rougher runs with fewer k-points, on the structure relaxed from parallel spins. With the full k-points, and relaxed only where that promised a gain, the best other state lies 2.5 meV per Mn or Nb atom higher. The list leaves out further states, from +25 up.", "The Nb ions lie on a symmetry axis and, by a rough count from the net moment, may have their d level partly filled, and no run started from a Jahn–Teller distortion that alternates from ion to ion. So r²SCAN could have missed a gap that needs such a distortion, or an order of the orbitals or charges.", "It is a half-metal, with its gap in the minority spin."]}}